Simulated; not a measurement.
{"formula": "EuRu4Sb12", "space_group": "Im-3", "property": "sound speeds, the Debye temperature, and rough estimates of the thermal conductivity", "method": {"name": "Christoffel's equation for sound, starting from the crystal as relaxed in PBE", "program": "dft", "run_in": "PBE", "by_quantity": ["Debye temperature, longitudinal speed of sound, transverse speed of sound: PBE, from the elastic constants"], "in_general": "The elastic constants, from strained cells in the ground state's own method, give the speeds and the Debye temperature. Cahill's model gives the conductivity of a glass, and Slack's formula a rough one for the crystal, with no scattering calculated and the anharmonicity guessed from Poisson's ratio. In our test on 51 measured crystals, with r²SCAN's elastic constants, Slack's was typically off by a factor of 2.6, either way. The ground state's own program gives the stresses. Our own scripts fit the elastic constants to them, and apply the published formulas."}, "values": {"longitudinal_sound_speed_of_a_polycrystal_in_km/s": 4.33, "shear_sound_speed_of_a_polycrystal_in_km/s": 2.35, "Debye_mean_of_the_sound_speeds_in_km/s": 2.6, "highest_sound_speed_in_any_direction_in_km/s": 4.66, "lowest_sound_speed_in_any_direction_in_km/s": 2.09, "acoustic_impedance_of_a_polycrystal_in_MRayl": 35.0, "Debye_temperature_from_the_elastic_constants_in_K": 267, "least_lattice_thermal_conductivity_at_300_K_by_Cahill's_model_in_W/(m_K)": 0.56, "lattice_thermal_conductivity_at_300_K_by_Slack's_formula_in_W/(m_K)": null}, "structure": {"cell": {"a": 9.399}, "sites": [["Eu", "2a", 0, 0, 0], ["Ru", "8c", 0.25, 0.25, 0.25], ["Sb", "24g", 0, 0.1585, 0.3412]], "relaxed_in": "PBE", "starting_structure": "a calculated one from the Materials Project"}, "notes_on_the_results": {"notes": ["Sound, from the elastic constants by the DFT code's PBE: in a polycrystal 4.33 km/s lengthwise and 2.35 in shear, from a bulk modulus of 92.1 GPa, a shear modulus of 44.5 GPa and a density of 8.07 g/cm³. Its acoustic impedance is 35.0 MRayl.", "The three waves' speeds in km/s are 4.66, 2.09 and 2.09 along a. Over all directions they range from 2.09 to 4.66.", "Debye temperature: 267 K, from a mean speed of 2.60 km/s, which is over the single crystal's directions and weights the slowest waves most.", "Cahill's model gives 0.56 W/(m K) at 300 K for the conductivity that its lattice would have as a glass, which is roughly the least that it could have.", "In PBE it is a metal, whose electrons carry and scatter heat, so Slack's estimate is left out."]}, "run_times": {"this_calculation": ["PBE relaxation in a fixed cell for the elastic constants, 3 runs (17 atoms, 9×9×9 k-mesh, spin-polarised): from 2.3 min (3 steps) to 12 min (5 steps) on 16 vCPUs, summing to 22 min."]}}